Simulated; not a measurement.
{"material": "P-6m2 LiPd(10-11) on Fd-3m YIr₂(111)", "family": "joints between two conductors", "design": {"substrate": "YIr2", "film": "LiPd", "fit": 1}, "method": "One abrupt interface between two stoichiometric slabs in vacuum, at 0 K, with the film strained to the substrate. Indices are on the axes of each space group's standard setting. Each crystal was relaxed beforehand in r²SCAN+rVV10 in VASP. The learned potential PET-MAD ranked its faces and endings, and with D3 chose the arrangement, and but for magnetic metals and some other magnets set the film's thinning and inner displacements and each slab's far face, which DFT holds as they are. r²SCAN+rVV10 in our DFT code (PAW, 480 eV, dipole correction) relaxed up to 6 Å on each side of the interface, and the same atoms of each slab alone, for up to three pairs of endings. The values are those of the pair with the highest work of separation less the cost of its two cuts, which is the potential's less what the bare slabs gain in DFT. That pair's bare substrate is then looked up in a table, made once beforehand, of the slabs that this library's calculations relaxed for the same cut of that face. The lowest in the same cell and on the same k-mesh is taken, unless one on another mesh, or in a smaller cell that tiles this one, is clearly lower. Any with more paired anions is passed over. The table's slab is run as it stands, in this cell and on this k-mesh, and here it's 0.11 J/m² lower than the search's own. So the work of separation, the substrate's bare levels and the contact potential are that slab's. The bare film is the search's own, and may not be its lowest.", "check_against_measurements": {"summary": "The works were compared with published values for 30 pairs. The 6 pairs of solid elements, whose values rest on estimated surface energies, were 0.27 J/m² off (root mean square), but the 24 of a metal on a carbide, nitride or boride, mostly measured as liquid drops and then raised by 28% (the median by which the solid metals' calculated surface energies exceed their liquids' measured surface tensions), were 1.3 J/m² too high on average, and their differences hardly beat predicting none (1.15 against 1.26 J/m²). The work functions of 41 faces, nearly all of elements, were 0.31 eV off, and 0.11 eV too low on average. Works between other compounds, and the distance, are unchecked. About a fifth of the library was added after this comparison: most of its magnets, ordered alloys and semimetals, every crystal of over 24 atoms, and those with Pr, Nd or a noble gas.", "properties": {"work of separation": {"bar": "missed, with an error in a change of 1.18 J/m², against a bar of 0.45 and 1.44 for predicting no change", "least_change_taken_as_resolved": "1.45 J/m²"}, "contact potential": {"bar": "missed, with an error in a change of 0.41 eV, against a bar of 0.30 and 0.82 for predicting no change", "least_change_taken_as_resolved": "0.45 eV"}}}, "warnings": ["Nothing tests how far the two crystals would react in time, or whether this interface could be grown. Other faces, endings or oxygen contents can give very different values."], "caution": "Some of these results are doubtful; see the notes after them.", "substrate": {"formula": "YIr2", "space_group": "Fd-3m", "lattice_lengths_A": [7.514, 7.514, 7.514], "face": "(111)", "cells_in_the_ending": 1, "outer_planes_before_relaxing": "Ir, Y at 0.5 Å, Ir₃ at 2.2 Å", "on_the_relaxed_bare_face": "each element's outermost atom lies at a depth of 0.0 Å for Ir and 0.3 Å for Y", "bare_work_function_eV": 4.01}, "film": {"formula": "LiPd", "space_group": "P-6m2", "lattice_lengths_A": [2.76, 2.76, 4.127], "face": "(10-11)", "cells_in_the_ending": 1, "outer_planes_before_relaxing": "Li, Pd at 0.3 Å, Li at 2.1 Å, Pd at 2.4 Å", "on_the_relaxed_bare_face": "each element's outermost atom lies at a depth of 0.0 Å for Li and 0.6 Å for Pd", "note": "The lattice lengths are the unstrained crystal's, and the bare levels the strained film's.", "bare_work_function_eV": 3.74}, "fit": "4 cells of LiPd(10-11) on 2 of YIr₂(111), with [1-210] along [10-1], in 48.9 Å² and 84 atoms; the film is strained by −3.5% and −3.8% in the plane and +3.7% along its normal", "values": {"work_of_separation_J_per_m2": 3.23, "shortest_distance_across_A": 2.55, "contact_potential_eV": -0.27}, "standard_errors": {}, "definitions": {"work_of_separation_J_per_m2": "The energy to part the interface into two relaxed slabs, with the film still strained.", "shortest_distance_across_A": "The shortest distance between an atom of the substrate and one of the film.", "contact_potential_eV": "The film's work function less the substrate's, on the bare faces that join."}, "search": ["the learned potential PET-MAD, with D3's dispersion, relaxed 48 placings of 3 pairs of endings, and has a work of separation of 3.58 J/m² for this one, against its own bare slabs", "YIr₂ ends, before relaxing and in one cell of its face, in Ir, Y at 0.5 Å, Ir₃ at 2.2 Å", "LiPd ends, before relaxing and in one cell of its face, in Li, Pd at 0.3 Å, Li at 2.1 Å, Pd at 2.4 Å"], "other_endings": ["with YIr₂ ending in Y, Ir at 0.5 Å, Y at 1.1 Å, Ir₃ at 2.7 Å, the search's own cells rank 0.81 J/m² behind in the same DFT, and that pair was taken no further", "with YIr₂ ending in Y, Ir₃ at 1.6 Å, the search's own cells rank 0.96 J/m² behind in the same DFT, and that pair was taken no further"], "bonding": "shortest distance across 2.55 Å (Li–Ir, the film's atom first); contacts within 1.17 times their covalent radii and 0.7 Å of both atoms' shortest: Li–Ir 24.5 per nm² at 2.55–3.13 Å, Pd–Ir 8.2 per nm² at 2.59–2.77 Å, Pd–Y 8.2 per nm² at 2.84–3.13 Å, Li–Y 16.4 per nm² at 3.05–3.27 Å", "structure": {"cell_A": [[5.313, 0.0, 0.0], [0.0, 9.202, 0.0], [0.0, 0.0, 38.4]], "symbols": "Y Ir Ir Ir Y Ir Y Ir Ir Ir Y Ir Y Ir Ir Ir Y Ir Y Ir Ir Ir Y Ir Y Ir Ir Ir Y Ir Y Ir Ir Ir Y Ir Pd Li Pd Li Pd Li Pd Li Pd Li Pd Li Pd Li Pd Li Pd Li Pd Li Pd Li Pd Li Pd Li Pd Li Pd Li Pd Li Pd Li Pd Li Pd Li Pd Li Pd Li Pd Li Pd Li Pd Li", "substrate_atoms": 36, "positions_from_the_learned_potential_A": [[0.01, 3.06, 6.77], [4.02, 0.75, 8.19], [1.31, 0.74, 8.18], [2.66, 3.1, 8.18], [0.0, 3.07, 9.91], [2.66, 1.53, 10.3], [0.0, 9.2, 10.9], [1.33, 2.3, 12.5], [3.98, 2.3, 12.5], [2.66, 0.0, 12.5], [5.31, 9.19, 14.18], [0.02, 3.05, 14.66], [2.65, 1.51, 15.23], [4.02, 3.81, 16.86], [1.33, 3.81, 16.9], [5.3, 1.53, 16.82], [2.58, 1.54, 18.48], [5.2, 0.08, 18.96], [2.66, 7.67, 6.77], [1.36, 5.35, 8.19], [3.96, 5.35, 8.18], [0.01, 7.7, 8.18], [2.66, 7.67, 9.91], [0.0, 6.13, 10.3], [2.66, 4.6, 10.9], [3.98, 6.9, 12.5], [1.33, 6.9, 12.5], [0.0, 4.6, 12.5], [2.66, 4.59, 14.18], [2.64, 7.65, 14.66], [0.0, 6.11, 15.23], [1.32, 8.41, 16.9], [3.94, 8.42, 16.86], [2.67, 6.13, 16.82], [0.06, 6.14, 18.48], [2.76, 4.68, 18.96], [3.33, 2.23, 31.58], [3.33, 9.0, 31.63], [4.65, 1.01, 29.54], [4.64, 7.79, 29.32], [3.32, 9.05, 27.43], [4.64, 1.99, 27.17], [4.62, 7.85, 25.35], [3.34, 0.8, 25.06], [4.73, 2.12, 23.15], [4.6, 8.9, 23.09], [3.59, 0.8, 21.02], [5.25, 3.15, 19.42], [4.66, 6.83, 31.58], [4.65, 4.4, 31.63], [0.67, 5.61, 29.54], [0.66, 3.19, 29.32], [4.65, 4.45, 27.43], [0.66, 6.59, 27.17], [0.69, 3.28, 25.28], [4.62, 5.4, 25.05], [0.55, 6.64, 23.25], [0.67, 4.12, 22.64], [4.36, 5.39, 21.02], [5.22, 7.77, 21.03], [0.67, 2.23, 31.58], [0.67, 9.0, 31.63], [2.0, 1.01, 29.54], [1.99, 7.79, 29.32], [0.66, 9.05, 27.43], [1.99, 1.99, 27.17], [1.97, 7.89, 25.28], [0.69, 0.82, 25.04], [2.1, 2.03, 23.25], [1.98, 8.7, 22.61], [0.92, 1.13, 21.05], [2.68, 3.17, 21.02], [2.0, 6.83, 31.58], [2.0, 4.4, 31.63], [3.33, 5.61, 29.54], [3.31, 3.19, 29.32], [1.99, 4.45, 27.43], [3.32, 6.59, 27.17], [3.35, 3.24, 25.35], [1.96, 5.42, 25.04], [3.23, 6.72, 23.15], [3.35, 4.29, 23.08], [1.73, 5.74, 21.05], [2.7, 7.76, 19.41]], "relaxed_positions_A": [[0.01, 3.06, 6.77], [4.02, 0.75, 8.19], [1.31, 0.74, 8.18], [2.66, 3.1, 8.18], [0.0, 3.07, 9.91], [2.66, 1.53, 10.3], [0.0, 9.2, 10.9], [1.33, 2.3, 12.5], [3.98, 2.3, 12.5], [2.66, 0.0, 12.5], [5.3, 9.18, 14.16], [0.01, 3.04, 14.66], [2.65, 1.51, 15.23], [4.04, 3.85, 16.85], [1.33, 3.83, 16.9], [5.3, 1.52, 16.78], [2.58, 1.55, 18.49], [5.2, 0.09, 18.95], [2.66, 7.67, 6.77], [1.36, 5.35, 8.19], [3.96, 5.35, 8.18], [0.01, 7.7, 8.18], [2.66, 7.67, 9.91], [0.0, 6.13, 10.3], [2.66, 4.6, 10.9], [3.98, 6.9, 12.5], [1.33, 6.9, 12.5], [0.0, 4.6, 12.5], [2.66, 4.58, 14.16], [2.64, 7.64, 14.66], [0.01, 6.11, 15.23], [1.32, 8.43, 16.9], [3.93, 8.45, 16.85], [2.67, 6.12, 16.78], [0.08, 6.15, 18.5], [2.76, 4.69, 18.95], [3.33, 2.15, 31.66], [3.32, 8.93, 31.72], [4.65, 0.94, 29.63], [4.64, 7.72, 29.41], [3.32, 8.97, 27.52], [4.64, 1.92, 27.26], [4.62, 7.8, 25.43], [3.32, 0.75, 25.11], [4.73, 2.09, 23.24], [4.61, 8.87, 23.14], [3.59, 0.87, 21.06], [5.26, 3.18, 19.42], [4.66, 6.76, 31.66], [4.65, 4.33, 31.72], [0.67, 5.54, 29.63], [0.66, 3.11, 29.41], [4.65, 4.37, 27.52], [0.66, 6.52, 27.26], [0.7, 3.22, 25.36], [4.65, 5.35, 25.11], [0.55, 6.63, 23.28], [0.66, 4.09, 22.6], [4.38, 5.46, 21.06], [5.21, 7.82, 21.04], [0.67, 2.15, 31.66], [0.67, 8.93, 31.72], [2.0, 0.94, 29.63], [1.99, 7.72, 29.41], [0.66, 8.97, 27.52], [1.99, 1.92, 27.26], [1.96, 7.82, 25.36], [0.69, 0.76, 25.1], [2.1, 2.03, 23.28], [1.99, 8.68, 22.58], [0.89, 1.15, 21.1], [2.73, 3.22, 21.04], [2.0, 6.76, 31.66], [2.0, 4.33, 31.72], [3.32, 5.54, 29.63], [3.31, 3.11, 29.41], [1.99, 4.37, 27.52], [3.32, 6.52, 27.26], [3.35, 3.2, 25.42], [1.96, 5.36, 25.1], [3.23, 6.69, 23.24], [3.36, 4.26, 23.13], [1.76, 5.75, 21.1], [2.7, 7.78, 19.41]], "largest_force_eV_per_A": 0.014}, "notes_on_the_results": {"warnings": ["The joined cell has rearranged, moving an atom of Li in LiPd by 1.5 Å, and another search could end elsewhere.", "The crystals have begun to react or mix, and the values include that. These atoms have lost at least half of their shortest bonds to their own crystal, and are bonded to the other: 2 Li of LiPd (from Li to Ir).", "Alone, the slab of YIr₂ has rearranged, moving an atom of Ir by 2.6 Å. Its bare levels are that slab's, and the work is measured against it.", "The method joins the film to the table's slab again only where under 0.5 J/m² of work is left, so this joined cell is the search's own, and may not be the lowest. A lower one would have a higher work, and could have another line-up and dipole.", "The comparison with measurements had each search's own bare slabs and joined cell, so it doesn't test a work that is found this way."]}, "run_times": ["structure search with the learned potential PET-MAD and D3 (84 atoms): 185 s on 16 vCPUs (AMD EPYC).", "r²SCAN+rVV10 relaxation of a slab in our DFT code (84 atoms): 762 s on 16 vCPUs (Intel Xeon).", "r²SCAN+rVV10 single point of a slab in our DFT code, 3 runs (36 to 84 atoms): 205 to 728 s each on 16 vCPUs (Intel Xeon).", "r²SCAN+rVV10 relaxation of a slab in our DFT code, 2 runs (36 atoms): 209 to 255 s each on 16 vCPUs (Intel Xeon).", "r²SCAN+rVV10 relaxation of a slab in our DFT code, 4 runs (36 to 84 atoms): 86 to 321 s each on 16 vCPUs (Intel Xeon).", "r²SCAN+rVV10 single point of a slab in our DFT code, 4 runs (36 to 84 atoms): 30 to 231 s each on 16 vCPUs (Intel Xeon).", "r²SCAN+rVV10 single point of the table's slab in our DFT code (36 atoms): 136 s on 16 vCPUs (Intel Xeon)."]}